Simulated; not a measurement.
{"formula": "La3Zn4Al2", "space_group": "C2/m", "property": "magnetic moments under pressure", "method": {"name": "r²SCAN, from cells of slightly less and more volume with the shape and atoms relaxed, at 0 K", "program": "dft", "known_error": "In our tests of r²SCAN on three strongly magnetic metals, the net moment's fall with pressure was within 12% of the measured one in two of them, but three times too small in YFe₂, and in 29 crystals whose d ln m/d ln V was 1 or more, another meta-GGA found no magnetic order in half, and typically differed by a factor of two in the rest."}, "notes": ["The remaining notes are on the crystal's structure and ground state.", "r²SCAN can give a metal moments that are too large, or that the real one lacks, and can choose the wrong order."], "structure": {"cell": {"a": 11.202, "b": 4.582, "c": 8.754, "beta": 109.28}, "sites": [["La", "2a", 0, 0, 0], ["La", "4i", 0.3533, 0, 0.3215], ["Zn", "4i", 0.0899, 0, 0.4178], ["Zn", "4i", 0.2767, 0, 0.9415], ["Al", "4i", 0.3545, 0, 0.6938]], "relaxed_in": "r²SCAN", "starting_structure": "a calculated one from the Alexandria database"}, "values": {"log_moment_slope_with_log_volume": 0.68, "hydrostatic_bulk_modulus_GPa": 58.1}, "ground_state": {"method": "r²SCAN", "program": "dft", "energy_above_hull_meV_per_atom": 32, "magnetic_order": "ferromagnetic"}, "notes_on_the_results": {"notes": ["With 2% less and more volume (steps of 0.02 in ln V), and the shape and atoms relaxed, in the same magnetic order, the pressure changes by +1.20 and −1.12 GPa, which is a bulk modulus of 58.1 GPa. Each 1% of volume changes a by 0.30%, b by 0.26% and c by 0.35%, and the angles too.", "The integral of the spin density's size, which is 0.16 μB per atom, changes by −1.61% when squeezed and by +1.09% when stretched, so d ln m/d ln V is 0.68. The net moment changes by −0.015 and +0.007 μB per formula unit."]}, "run_times": {"this_property": ["r²SCAN relaxation in a fixed cell, 9 runs (9 atoms, 480 k-points, spin-polarised): from 41 s (2 steps) to 88 s (4 steps) on 16 vCPUs (AMD EPYC), summing to 9.7 min."]}}